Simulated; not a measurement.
{"material": "amorphous Al₀.₅Ba₀.₅O₀.₇₆N₀.₃₃ on GaN", "family": "amorphous insulators on GaN and silicon carbide", "design": {"channel": "GaN", "host": "Ba", "guest": "Al", "share": 0.5, "nitrogen": 0.3}, "what": "one cell of amorphous Al₀.₅Ba₀.₅O₀.₇₆N₀.₃₃", "formula": "Al26Ba26N18O38", "method": "Quenched from the melt with the learned potential PET-MAD, which also gave the vibrations, and relaxed with its cell in r²SCAN (our DFT code). The gap with vibrations is from one snapshot, so its difference from the gap at rest is noisy. A gap is at Γ. It passes over one filled level for every 20 anions, and up to as many empty ones that are spread over fewer than ten atoms. The optical permittivity is from r²SCAN in VASP.", "check_against_measurements": {"summary": "Barriers for holes were compared with 18 photoemission values from three groups, mostly of simple oxides on GaN. A change of insulator within one group's values was 0.63 eV off, against 1.03 eV for predicting no change, but among the metal oxides alone it was hardly better than predicting no change. Barriers for electrons failed the same check (1.6 eV off, no better than no change), and oxynitrides, the interface's own dipole and the other properties are unchecked.", "properties": {"barrier for holes": {"bar": "missed, with an error in a change of 0.63 eV, where 0.5 was allowed and predicting no change gives 1.03", "least_change_taken_as_resolved": "0.65 eV"}}, "failed": {"barrier for electrons": "an error in a change of 1.63 eV, against a bar of 0.50 and 1.60 for predicting no change"}}, "known_limit": "Against 12 measured cases on GaN and SiC, ten of this method's conduction edges were within about 0.8 eV, as often high as low. MgO's was about 3 eV too low, and that of an oxide of Al and Ti 1.5 eV too high. So a change in the barrier for electrons between insulators was no better than predicting none.", "caveats": ["By our own rule, a cell is partly crystallised if its cations' strongest Bragg peak is over half a perfect crystal's. Glassy ones have 0.15 to 0.4 of it, and some lie between.", "The hybrid's gaps of these glasses can miss those of real films by about 2 eV either way. Silica's is 9.9 eV against a measured 8.9 (Afanas'ev and Stesmans, 2000), and MgO's barriers on GaN are 2.3 eV for holes and 0.1 for electrons, against a measured 1.2 and 2.8 (Supardan and colleagues, 2019)."], "quench_ps": 13.8, "partly_crystallised": false, "gap_ev": {"r2scan": 2.09, "hse06": 2.734, "dielectric_dependent_pbe0": 3.58, "dielectric_dependent_pbe0_with_vibrations": 3.411}, "cations": {"Al": {"anions_around": 3.962, "median_bond_angstrom": 1.824}, "Ba": {"anions_around": 5.462, "median_bond_angstrom": 2.764}}, "largest_force_left_ev_angstrom": 0.028, "structure_from_learned_potential": {"lattice_angstrom": [[12.44, 0.0, 0.0], [0.0, 12.44, 0.0], [0.0, 0.0, 12.44]], "sites_fractional": [["N", 0.8295, 0.6241, 0.0006], ["O", 0.5466, 0.6668, 0.0204], ["Al", 0.4127, 0.1356, 0.2165], ["O", 0.0937, 0.6001, 0.2844], ["O", 0.7065, 0.5232, 0.3727], ["Ba", 0.2922, 0.7742, 0.8239], ["O", 0.8462, 0.7877, 0.5585], ["Ba", 0.3988, 0.5944, 0.1776], ["N", 0.1745, 0.1303, 0.4175], ["Al", 0.5217, 0.9619, 0.8269], ["N", 0.0872, 0.7532, 0.621], ["Al", 0.9176, 0.101, 0.6965], ["N", 0.2798, 0.6766, 0.4494], ["Ba", 0.0261, 0.9465, 0.8962], ["O", 0.6647, 0.9753, 0.8464], ["Ba", 0.7555, 0.1403, 0.3864], ["Ba", 0.1719, 0.0058, 0.6403], ["Ba", 0.5323, 0.3934, 0.3295], ["Ba", 0.3017, 0.1821, 0.8066], ["O", 0.5036, 0.767, 0.536], ["O", 0.8327, 0.1179, 0.8149], ["Ba", 0.5075, 0.5754, 0.6479], ["Ba", 0.7316, 0.8264, 0.9823], ["Al", 0.2159, 0.502, 0.6623], ["Ba", 0.0303, 0.2896, 0.5407], ["Al", 0.7253, 0.0905, 0.9087], ["N", 0.5168, 0.1324, 0.1118], ["Ba", 0.322, 0.2647, 0.4697], ["Ba", 0.7143, 0.2857, 0.0962], ["N", 0.3214, 0.544, 0.7548], ["Al", 0.2148, 0.7829, 0.5296], ["Al", 0.96, 0.828, 0.6284], ["Ba", 0.1486, 0.4289, 0.2102], ["Al", 0.7453, 0.4379, 0.4907], ["Al", 0.6104, 0.0232, 0.1435], ["O", 0.9994, 0.8197, 0.2798], ["O", 0.5973, 0.0922, 0.515], ["N", 0.363, 0.9952, 0.2642], ["O", 0.541, 0.888, 0.1104], ["Al", 0.8705, 0.0437, 0.1114], ["N", 0.4012, 0.008, 0.4919], ["N", 0.504, 0.9602, 0.684], ["Al", 0.011, 0.861, 0.1442], ["Al", 0.3037, 0.5294, 0.441], ["O", 0.4185, 0.2762, 0.955], ["Ba", 0.5028, 0.4674, 0.9476], ["O", 0.4364, 0.2031, 0.647], ["Al", 0.0694, 0.6599, 0.7368], ["Al", 0.4875, 0.8921, 0.2561], ["O", 0.685, 0.3161, 0.4515], ["Al", 0.8364, 0.5002, 0.3134], ["O", 0.6364, 0.2045, 0.9105], ["N", 0.7153, 0.4687, 0.631], ["Al", 0.479, 0.0789, 0.6003], ["O", 0.4539, 0.0685, 0.8908], ["O", 0.3067, 0.8315, 0.6297], ["N", 0.0712, 0.5163, 0.7076], ["O", 0.3079, 0.2201, 0.1624], ["Ba", 0.7189, 0.9533, 0.6401], ["Al", 0.5113, 0.1689, 0.9714], ["O", 0.8991, 0.9056, 0.0756], ["Ba", 0.8488, 0.5192, 0.781], ["O", 0.8707, 0.6365, 0.2963], ["N", 0.6004, 0.9893, 0.2946], ["Ba", 0.6621, 0.2597, 0.6577], ["O", 0.343, 0.7688, 0.0577], ["Al", 0.5115, 0.0586, 0.3955], ["Al", 0.9909, 0.6822, 0.2418], ["N", 0.1873, 0.8965, 0.44], ["Ba", 0.0004, 0.9742, 0.414], ["Ba", 0.1125, 0.1285, 0.1918], ["O", 0.9039, 0.0711, 0.2475], ["O", 0.4534, 0.5552, 0.4554], ["Al", 0.9766, 0.654, 0.9893], ["O", 0.2166, 0.9811, 0.8444], ["Al", 0.429, 0.7001, 0.4293], ["Al", 0.8748, 0.4882, 0.0467], ["O", 0.1234, 0.9375, 0.1184], ["Al", 0.4299, 0.8827, 0.5823], ["N", 0.0404, 0.7089, 0.8684], ["Al", 0.3107, 0.3009, 0.0456], ["O", 0.0365, 0.1798, 0.7118], ["O", 0.4706, 0.187, 0.3392], ["N", 0.2155, 0.4466, 0.5276], ["O", 0.963, 0.121, 0.0365], ["Ba", 0.3136, 0.9782, 0.033], ["O", 0.5781, 0.4469, 0.1319], ["O", 0.3161, 0.4417, 0.0647], ["Ba", 0.6806, 0.6163, 0.1578], ["O", 0.8309, 0.3866, 0.9587], ["O", 0.0223, 0.7224, 0.1065], ["O", 0.4807, 0.8446, 0.8943], ["N", 0.956, 0.9597, 0.6803], ["Ba", 0.1845, 0.4979, 0.9144], ["O", 0.8869, 0.4352, 0.4298], ["N", 0.7324, 0.0519, 0.0576], ["Al", 0.2757, 0.0108, 0.4], ["O", 0.1913, 0.2785, 0.9724], ["O", 0.0156, 0.5132, 0.0321], ["Al", 0.4775, 0.7877, 0.023], ["O", 0.8407, 0.4459, 0.1827], ["Ba", 0.9904, 0.261, 0.905], ["N", 0.48, 0.7527, 0.3024], ["Ba", 0.2296, 0.7925, 0.263], ["O", 0.3148, 0.4577, 0.3179], ["Ba", 0.7025, 0.7364, 0.4195], ["Ba", 0.0358, 0.5872, 0.4843], ["O", 0.845, 0.1437, 0.5806]]}, "structure_after_r2scan": {"lattice_angstrom": [[12.456, 0.044, 0.434], [0.044, 12.23, 0.247], [0.434, 0.247, 12.375]], "sites_fractional": [["N", 0.8123, 0.6338, 0.0079], ["O", 0.5443, 0.644, 0.996], ["Al", 0.4158, 0.1228, 0.205], ["O", 0.081, 0.5903, 0.2778], ["O", 0.6933, 0.5413, 0.3861], ["Ba", 0.2839, 0.8052, 0.818], ["O", 0.8554, 0.7587, 0.6527], ["Ba", 0.4046, 0.546, 0.1655], ["N", 0.1772, 0.1077, 0.3997], ["Al", 0.5291, 0.9722, 0.8097], ["N", 0.096, 0.7655, 0.6352], ["Al", 0.9201, 0.1087, 0.7152], ["N", 0.2719, 0.6514, 0.466], ["Ba", 0.0522, 0.0299, 0.9083], ["O", 0.6684, 0.0002, 0.8319], ["Ba", 0.7934, 0.1659, 0.4066], ["Ba", 0.1631, 0.0041, 0.63], ["Ba", 0.5437, 0.3871, 0.3542], ["Ba", 0.3084, 0.2045, 0.7841], ["O", 0.4991, 0.7526, 0.5217], ["O", 0.8426, 0.1494, 0.8331], ["Ba", 0.488, 0.5748, 0.658], ["Ba", 0.7816, 0.8454, 0.9393], ["Al", 0.1864, 0.4908, 0.6762], ["Ba", 0.0206, 0.3296, 0.572], ["Al", 0.7264, 0.1052, 0.9101], ["N", 0.5113, 0.1077, 0.0891], ["Ba", 0.3227, 0.2373, 0.4558], ["Ba", 0.7135, 0.2649, 0.1248], ["N", 0.2275, 0.5882, 0.7728], ["Al", 0.2191, 0.7717, 0.5384], ["Al", 0.9712, 0.8152, 0.7123], ["Ba", 0.1402, 0.4015, 0.2543], ["Al", 0.7308, 0.4586, 0.5077], ["Al", 0.6084, 0.0001, 0.1239], ["O", 0.0193, 0.8174, 0.2597], ["O", 0.6213, 0.0712, 0.4817], ["N", 0.3617, 0.9779, 0.2471], ["O", 0.5376, 0.8629, 0.0946], ["Al", 0.8684, 0.0463, 0.1172], ["N", 0.4149, 0.0015, 0.4754], ["N", 0.5203, 0.949, 0.6665], ["Al", 0.0277, 0.858, 0.1207], ["Al", 0.3035, 0.5033, 0.4678], ["O", 0.419, 0.2936, 0.9539], ["Ba", 0.6008, 0.4498, 0.9402], ["O", 0.4629, 0.1977, 0.6197], ["Al", 0.0904, 0.6488, 0.741], ["Al", 0.4773, 0.8716, 0.24], ["O", 0.6919, 0.3273, 0.4711], ["Al", 0.8254, 0.521, 0.3231], ["O", 0.639, 0.223, 0.9136], ["N", 0.6817, 0.4809, 0.6484], ["Al", 0.5013, 0.0699, 0.5763], ["O", 0.4628, 0.0892, 0.8633], ["O", 0.3145, 0.8282, 0.6223], ["N", 0.0382, 0.5175, 0.6781], ["O", 0.3114, 0.2121, 0.1647], ["Ba", 0.7473, 0.9413, 0.6377], ["Al", 0.5079, 0.1788, 0.9593], ["O", 0.9205, 0.9208, 0.0629], ["Ba", 0.8329, 0.5708, 0.7594], ["O", 0.8598, 0.6589, 0.2919], ["N", 0.5986, 0.9525, 0.2731], ["Ba", 0.6584, 0.2569, 0.6747], ["O", 0.3413, 0.7422, 0.0419], ["Al", 0.5334, 0.0436, 0.3733], ["Al", 0.9877, 0.6808, 0.2288], ["N", 0.1985, 0.876, 0.4315], ["Ba", 0.0171, 0.9603, 0.4162], ["Ba", 0.1195, 0.1187, 0.1819], ["O", 0.8921, 0.055, 0.2562], ["O", 0.4494, 0.5358, 0.4688], ["Al", 0.956, 0.6564, 0.9733], ["O", 0.2357, 0.0062, 0.8162], ["Al", 0.4204, 0.6783, 0.4285], ["Al", 0.856, 0.4942, 0.0552], ["O", 0.1405, 0.934, 0.0855], ["Al", 0.4387, 0.8771, 0.5714], ["N", 0.9982, 0.7217, 0.8419], ["Al", 0.2983, 0.2916, 0.0423], ["O", 0.0413, 0.1862, 0.7201], ["O", 0.4893, 0.1717, 0.3142], ["N", 0.245, 0.4052, 0.5745], ["O", 0.9464, 0.1582, 0.06], ["Ba", 0.3348, 0.9795, 0.02], ["O", 0.582, 0.4413, 0.1461], ["O", 0.2634, 0.4244, 0.0843], ["Ba", 0.6625, 0.6389, 0.1591], ["O", 0.7993, 0.3924, 0.9822], ["O", 0.0214, 0.7154, 0.085], ["O", 0.4791, 0.8545, 0.8845], ["N", 0.9495, 0.9616, 0.724], ["Ba", 0.1955, 0.584, 0.9818], ["O", 0.8748, 0.4647, 0.4466], ["N", 0.737, 0.0445, 0.0515], ["Al", 0.2855, 0.9913, 0.3853], ["O", 0.194, 0.228, 0.9783], ["O", 0.9947, 0.5123, 0.0023], ["Al", 0.4781, 0.7691, 0.0024], ["O", 0.8366, 0.4557, 0.1982], ["Ba", 0.9884, 0.3041, 0.9134], ["N", 0.4688, 0.729, 0.2933], ["Ba", 0.235, 0.7649, 0.262], ["O", 0.308, 0.4362, 0.3422], ["Ba", 0.6701, 0.775, 0.3936], ["Ba", 0.0048, 0.6383, 0.4915], ["O", 0.8509, 0.1455, 0.5978]]}, "run_times": ["r²SCAN and HSE06 on the channel's crystal in our DFT code (4 atoms): 11 s on 16 vCPUs (Intel Xeon).", "melt, quench and vibrations of the glass with PET-MAD, 6 runs (108 atoms): 1,152 to 2,392 s each on 4 vCPUs (AMD EPYC, Intel Xeon).", "r²SCAN relaxation of the glass in our DFT code, 6 runs (108 atoms): 239 to 1,113 s each on 16 vCPUs (AMD EPYC, Intel Xeon).", "levels of the glass in our DFT code, once with HSE06 and twice with dielectric-dependent PBE0, 6 runs (108 atoms): 240 to 511 s each on 16 vCPUs (AMD EPYC, Intel Xeon).", "melt and quench of the insulator on the channel with PET-MAD, 10 runs (293 atoms): 1,005 to 2,079 s each on 16 vCPUs (AMD EPYC, Intel Xeon).", "r²SCAN relaxation of the stack in our DFT code, 10 runs (383 atoms): 418 to 1,424 s each on 16 vCPUs (AMD EPYC, Intel Xeon)."]}